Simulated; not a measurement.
{"formula": "Sc4ZrRh", "space_group": "C2/m", "property": "relaxed structure and formation energy", "method": {"name": "r²SCAN", "program": "dft", "known_error": "On alloys and other crystals with few anions or none in our tests, it missed measured formation enthalpies by 0.05 eV per atom and volumes by 1.5% on average. Its competing phases and elements may have used any of our builds. Put on one zero, their energies agreed within 0.13 meV per atom in nine of ten, but about one magnetic run in fifty ended in another state."}, "notes": ["A learned potential took the relaxation's first steps, and DFT finished it. No distortion of lower symmetry was looked for, except any that an order of spins or orbitals brings, so the crystal may be unstable against one.", "The hull is built from a list of measured and predicted phases of these elements, in the same method. Most of those were relaxed by a learned potential and then loosely by DFT, which in a few left the potential's cell as it was.", "In our tests the cohesive energies of 22 transition metals missed by 0.4 eV per atom on average, and a compound carries its elements' errors in proportion.", "The states at the Fermi level are averaged over about 0.1 eV.", "A label such as Sc1 counts that element's sites, in the structure's order.", "The formation energy is relative to hcp Sc (ferromagnetic in r²SCAN, unlike the real metal; the moments lower that metal by about 40 meV per Sc atom), ω-Zr (lower in r²SCAN than its usual form) and fcc Rh.", "Our list of phases has no other structure of this formula, so none was compared."], "caution": "Some of these results are doubtful; see the notes after them.", "structure": {"cell": {"a": 11.007, "b": 3.347, "c": 7.552, "beta": 110.73}, "sites": [["Sc", "4i", 0.331, 0, 0.196], ["Sc", "4i", 0.3664, 0, 0.6352], ["Zr", "2a", 0, 0, 0], ["Rh", "2c", 0, 0, 0.5]], "relaxed_in": "r²SCAN", "before_relaxation": {"source": "a calculated one from the Alexandria database", "space_group": "C2/m", "cell": {"a": 10.978, "b": 3.345, "c": 7.542, "beta": 110.86}, "sites": [["Sc", "4i", 0.3305, 0, 0.194], ["Sc", "4i", 0.3646, 0, 0.637], ["Zr", "2a", 0, 0, 0], ["Rh", "2c", 0, 0, 0.5]]}}, "values": {"formation_energy_eV_per_atom": -0.327, "energy_above_hull_meV_per_atom": 58, "cohesive_energy_eV_per_atom": 4.87, "band_gap_eV": 0.0, "states_at_fermi_level_per_eV_per_atom": 0.84, "unenhanced_sommerfeld_coefficient_mJ_per_K2_per_mol_of_atoms": 1.98, "density_g_per_cm3": 4.77, "volume_Å3_per_atom": 21.69, "magnetic_order": "ferromagnetic", "kind_of_order_is_decided_in_this_method": false, "net_moment_μB_per_formula_unit": 0.19, "dimensions_of_bonding": 3, "is_polar": false, "nearest_neighbours_Å": {"Sc–Rh": 2.66, "Sc–Zr": 3.11}, "neighbours": {"Sc1": "2 Rh at 2.92 Å, 8 Sc at 3.12 to 3.35 Å and 3 Zr (2 at 3.23 and 1 at 3.41 Å)", "Sc2": "2 Rh at 2.66 Å (78° apart), 2 Zr at 3.11 Å and 8 Sc at 3.12 to 3.35 Å", "Zr": "10 Sc (4 at 3.11, 4 at 3.23 and 2 at 3.41 Å) and 2 Zr at 3.35 Å", "Rh": "8 Sc (4 at 2.66 and 4 at 2.92 Å)"}, "shortest_distances_of_other_pairs_Å": {"Rh–Rh": 3.35, "Zr–Rh": 3.78}, "lowest_mixture_of_other_formulas": [{"formula": "Sc57Rh13", "space_group": "Pm-3", "share_of_atoms": 0.618, "formation_energy_eV_per_atom": -0.427, "structure_is_from": "the Materials Project"}, {"formula": "Sc11Rh4", "space_group": "Fm-3m", "share_of_atoms": 0.195, "formation_energy_eV_per_atom": -0.601, "structure_is_by_analogy": true}, {"formula": "ScZr8", "space_group": "P6/mmm", "share_of_atoms": 0.188, "formation_energy_eV_per_atom": -0.02, "structure_is_by_analogy": true}], "energy_above_that_mixture_meV_per_atom": 58}, "notes_on_the_results": {"notes": ["The magnetic order is undecided, since the lowest states are too close to rank with confidence. DFT often gives a metal weak moments that the real one lacks, so this one's may not be real."]}, "run_times": {"relaxation_and_ground_state": ["The learned potential PET-MAD, first guess at the structure, which DFT may not use (6 atoms): 13 s on 4 vCPUs (AMD EPYC).", "r²SCAN single point, 5 runs (6 atoms): from 12 s (288 k-points, light settings) to 33 s (288 k-points, spin-polarised, light settings) on 4 vCPUs (AMD EPYC), summing to 1.9 min.", "r²SCAN single point, 8 runs (spin-polarised): from 11 s (12 atoms, 144 k-points, light settings) to 4.9 min (24 atoms, 72 k-points, light settings) on 16 vCPUs, summing to 8.6 min.", "r²SCAN relaxation, 3 runs (6 atoms): from 8 s (800 k-points, 3 steps) to 30 s (288 k-points, spin-polarised, 5 steps) on 16 vCPUs (AMD EPYC), summing to 65 s.", "r²SCAN single point with band energies (6 atoms, 800 k-points, bands at 451 k-points, spin-polarised): 39 s on 16 vCPUs (AMD EPYC).", "Together these used 2.9 vCPU-hours."]}}